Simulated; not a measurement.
{"formula": "Ti4AlC2Sb", "space_group": "P-6m2", "property": "orbital make-up of the electronic states", "method": {"name": "r²SCAN, with Löwdin's projections of the states", "program": "our DFT code", "known_error": "In our tests on 61 crystals, our DFT code and VASP agreed within 0.05 eV on a centre and 1 point on a share nine times in ten, but another choice of orbitals often changes a share by 10 to 60% of itself, and typically moves a centre by 0.1 eV, or by 0.3 for an early metal's d and 0.7 for a metal's p."}, "notes": ["Our DFT code projects the states on free atoms' orbitals, made orthogonal by Löwdin's method, and our own script averages over energy, so counts and shares are approximate.", "A shell's centre is the mean energy of the middle 80% of its filled states, over all its element's atoms, and its marks are the means around their 10% and 90% points. Its count includes its share of the bonds, so a formally empty shell has one too.", "Energies are from the Fermi level, and states are counted down to −17 eV. A shell may have gaps between its marks, so its centre is a mean and needn't be a level. Weight in a distant band can pull a mark far out, and the centre too.", "Densities of states are of both spins, and are converged to about 5%, except beside narrow peaks and in dips. Those at the Fermi level are averaged over about 0.1 eV, so beside a steep edge they take in its tail.", "The rest of the states lies in shells that aren't named, such as most elements' outer s, or in no orbital, as between the atoms. Most metals' empty p shells aren't projected on, so their neighbours' counts and shares take in part of that weight.", "These states are calculated without spin–orbit coupling, which would split Sb 5p."], "structure": {"cell": {"a": 3.14, "c": 13.493}, "sites": [["Ti", "2g", 0, 0, 0.3327], ["Ti", "2h", "1/3", "2/3", 0.1668], ["Al", "1a", 0, 0, 0], ["C", "2i", "2/3", "1/3", 0.2503], ["Sb", "1d", "1/3", "2/3", 0.5]], "relaxed_in": "r²SCAN", "starting_structure": "a calculated one from the Open Quantum Materials Database"}, "values": {"filled_shells": {"Ti 3d": {"electrons_per_atom": 2.9, "centre_eV": -2.52, "lower_mark_eV": null, "upper_mark_eV": -0.5}, "Al 3p": {"electrons_per_atom": 2.3, "centre_eV": -2.45, "lower_mark_eV": -6.1, "upper_mark_eV": -0.9}, "C 2p": {"electrons_per_atom": 3.4, "centre_eV": -3.63, "lower_mark_eV": -5.1, "upper_mark_eV": -2.8}, "Sb 5s": {"electrons_per_atom": 1.6, "centre_eV": -10.4, "lower_mark_eV": -13.3, "upper_mark_eV": -5.0}, "Sb 5p": {"electrons_per_atom": 3.5, "centre_eV": null, "lower_mark_eV": null, "upper_mark_eV": -1.5}}, "states_at_the_fermi_level_per_eV_per_atom": 0.36, "mean_states_per_eV_per_atom_in_ranges_from_the_fermi_level": {"−1.5 to 0 eV": 0.51, "−0.3 to 0 eV": 0.4, "0 to 0.3 eV": 0.47, "0 to 1.5 eV": 0.68}, "shares_at_the_fermi_level_percent": {"Ti 3d": 76, "Sb 5p": 12, "Al 3p": 4, "C 2p": 3, "Sb 5s": 1, "the rest": 5}, "states_at_the_fermi_level_per_eV_per_atom_of_its_element": {"Ti 3d": 0.54, "Al 3p": 0.11, "C 2p": 0.04, "Sb 5s": 0.016, "Sb 5p": 0.34}}, "ground_state": {"method": "r²SCAN", "program": "our DFT code", "energy_above_hull_meV_per_atom": 43, "magnetic_order": "none"}, "notes_on_the_results": {"notes": ["Part of Sb 5p lies far down, among the s bands, which pull its lower mark down to −8.7 eV, and can pull its centre too, which comes out at −4.38 eV, so neither is given as a value.", "Part of Ti 3d lies far down, among the s bands, which pull its lower mark down to −6.7 eV, so that isn't given as a value.", "Within 1.5 eV of the Fermi level the density of states, per eV and atom and averaged over about 0.1 eV, is highest (1.02) at +0.50 eV. It stays above half of that from +0.18 to +0.78 eV. Within 1.5 eV of the Fermi level it is lowest (0.34) at −0.05 eV."]}, "run_times": {"this_property": ["Our DFT code, r²SCAN single point with density of states (8 atoms, 507 k-points, 2,880-point k-mesh for the density of states): 39 s on 4 vCPUs (AMD EPYC)."]}}